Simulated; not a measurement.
{"formula": "EuTe", "space_group": "Fm-3m", "property": "sound speeds, the Debye temperature, and rough estimates of the thermal conductivity", "method": {"name": "Christoffel's equation for sound, starting from the crystal as relaxed in optB88-vdW", "program": "VASP 6.6.1", "run_in": "optB88-vdW", "by_quantity": ["Debye temperature, longitudinal speed of sound, transverse speed of sound: optB88-vdW, from the elastic constants"], "in_general": "The elastic constants, from strained cells in the ground state's own method, give the speeds and the Debye temperature. Cahill's model gives the conductivity of a glass, and Slack's formula a rough one for the crystal, with no scattering calculated and the anharmonicity guessed from Poisson's ratio. In our test on 51 measured crystals, with r²SCAN's elastic constants, Slack's was typically off by a factor of 2.6, either way. The ground state's own program gives the stresses. Our own scripts fit the elastic constants to them, and apply the published formulas.", "caveats": ["The ground state's runs didn't search the filling of the open d or f shell, so a state of lower energy, perhaps with a gap, may have been missed."]}, "values": {"longitudinal_sound_speed_of_a_polycrystal_in_km/s": 3.23, "shear_sound_speed_of_a_polycrystal_in_km/s": 1.92, "Debye_mean_of_the_sound_speeds_in_km/s": 2.06, "highest_sound_speed_in_any_direction_in_km/s": 3.86, "lowest_sound_speed_in_any_direction_in_km/s": 1.53, "acoustic_impedance_of_a_polycrystal_in_MRayl": 21.8, "Debye_temperature_from_the_elastic_constants_in_K": 188, "least_lattice_thermal_conductivity_at_300_K_by_Cahill's_model_in_W/(m_K)": 0.36, "lattice_thermal_conductivity_at_300_K_by_Slack's_formula_in_W/(m_K)": null}, "structure": {"cell": {"a": 6.507}, "sites": [["Eu", "4a", 0, 0, 0], ["Te", "4b", 0.5, 0.5, 0.5]], "relaxed_in": "optB88-vdW", "starting_structure": "a measured one from the Crystallography Open Database"}, "notes_on_the_results": {"notes": ["Sound, from the elastic constants by VASP's optB88-vdW: in a polycrystal 3.23 km/s lengthwise and 1.92 in shear, from a bulk modulus of 37.0 GPa, a shear modulus of 25.0 GPa and a density of 6.74 g/cm³. Its acoustic impedance is 21.8 MRayl.", "The three waves' speeds in km/s are 3.86, 1.53 and 1.53 along a. Over all directions they range from 1.53 to 3.86.", "Debye temperature: 188 K, from a mean speed of 2.06 km/s, which is over the single crystal's directions and weights the slowest waves most.", "Cahill's model gives 0.36 W/(m K) at 300 K for the conductivity that its lattice would have as a glass, which is roughly the least that it could have.", "In optB88-vdW it is a metal, whose electrons carry and scatter heat, so Slack's estimate is left out."]}, "run_times": {"this_calculation": ["The learned potential PET-OMat, finite-difference Hessian to precondition DFT's relaxation, 3 runs (2 atoms): 1 s each on 4 vCPUs (AMD EPYC), summing to 3 s.", "VASP, optB88-vdW relaxation in a fixed cell for the elastic constants, 3 runs (2 atoms, 18×18×18 k-mesh, spin-polarised, 1 step): 3.7 to 6.2 min each on 16 vCPUs, summing to 14 min.", "Together these used 3.8 vCPU-hours."]}}